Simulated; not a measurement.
{"formula": "Y3InC", "space_group": "Pm-3m", "property": "surface energy and work function", "of": {"face": "(1 1 1)", "terminations": ["C, with Y3In at 1.42 Å beneath it as cut", "Y3In, with C at 1.42 Å beneath it as cut"]}, "method": {"name": "r²SCAN on a slab", "program": "dft", "known_error": "In our r²SCAN tests, work functions were 0.2 eV too low on average and up to 0.7 (37 faces of 16 crystals), and five elements' mean surface energies within 21% of measurement; compounds' are untested."}, "notes": ["The surface stress is rough: in our test on one face of a metal, it went from 0.8 to 1.9 N/m with the mesh and the thickness.", "The cut breaks 14.3 Y–In (3.48 Å), 14.3 Y–Y (3.48 Å) and 7.2 Y–C (2.46 Å) bonds per nm², for the two new faces together.", "The slab's two sides differ, so its energy and stress are their means, and any pair of numbers is in the order of the terminations.", "The slab is bare and stoichiometric. A learned potential (PET-OMat) chose its cut and starting positions, from which r²SCAN relaxed it, with its middle held. A reconstruction may have been missed, and no other thickness was tried."], "caution": "Some of these results are doubtful; see the notes after them.", "structure": {"cell": {"a": 4.919}, "sites": [["Y", "3c", 0, 0.5, 0.5], ["In", "1a", 0, 0, 0], ["C", "1b", 0.5, 0.5, 0.5]], "relaxed_in": "r²SCAN", "starting_structure": "a calculated one from the Materials Project", "slab": {"atoms": 25, "thickness_A": 14.2, "surface_cell": {"a": 6.96, "b": 6.96, "gamma": 60.0}}}, "values": {"mean_surface_energy_J_per_m2": 1.66, "work_function_eV": [3.17, 3.74], "mean_tensile_surface_stress_averaged_over_directions_N_per_m": 0.4, "outer_atoms_move_out_from_slab_middle_A": [{"C": -2.0}, {"Y": 0.0, "In": -0.13}]}, "ground_state": {"method": "r²SCAN", "program": "dft", "energy_above_hull_meV_per_atom": 0, "magnetic_order": "none"}, "notes_on_the_results": {"notes": ["Relaxing forms new In–C bonds of 2.26 Å.", "It moves C atoms by up to 2.0 Å, so the values are of a face that has rearranged, and may no longer end as it was cut.", "The remaining notes are on the crystal's structure and ground state.", "The ground state's bands, in r²SCAN, touch or overlap only slightly, and that functional can close a real gap."]}, "run_times": {"this_property": ["The learned potential PET-OMat, first guess at the structure, which DFT may not use (5 atoms): 11 s on 4 vCPUs (Intel Xeon).", "The learned potential PET-OMat, screening and relaxations of candidate slabs, 3 runs (at most 112 atoms): from 24 s (1 face) to 1.8 min (7 faces) on 16 vCPUs (Intel Xeon), summing to 2.9 min.", "r²SCAN relaxation in a fixed cell, 3 runs (cell with vacuum, 5 steps): from 16 s (15 atoms, 64 k-points) to 44 s (20 atoms, 48 k-points) on 16 vCPUs (AMD EPYC), summing to 95 s.", "r²SCAN single point, 4 runs: from 14 s (5 atoms, 1,694 k-points) to 32 s (5 atoms, 1,672 k-points) on 4 vCPUs (AMD EPYC), summing to 1.8 min.", "r²SCAN single point, 2 runs (cell with vacuum): 36 s (25 atoms, 64 k-points) and 45 s (20 atoms, 88 k-points) on 16 vCPUs (AMD EPYC).", "Together these used 1.7 vCPU-hours.", "These runs were for 3 cuts of its faces together."]}}